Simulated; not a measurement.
{"formula": "Ta5Mn", "space_group": "C2/m", "property": "Bader charges", "method": {"name": "r²SCAN, with Bader's analysis of the density", "program": "our DFT code", "known_error": "In our tests on over 100 crystals, our DFT code's and VASP's mean charges of an element differed by 0.01 e in the median, and by about 0.3 e at most, in perchlorates, where our DFT code's match a calculation with all the electrons."}, "notes": ["Sites are numbered by element in the order of the structure's list, and are given only where an element's atoms differ by 0.05 e or more.", "A Bader charge is not an oxidation state: in a salt it's usually smaller, and in an alloy it also counts how the atoms share the space.", "Our own script averages the atoms' charges, and gives any maximum of the density on a bond between two like atoms of a non-metal or metalloid to those atoms.", "Electrons between the atoms, as in an electride, count as an atom's unless the density has a maximum there.", "The values leave out spin–orbit coupling."], "caution": "The crystal's structure or ground state is in some doubt; see the notes after the results.", "values": {"mean_charges_e": {"Ta": 0.14, "Mn": -0.68}, "charges_of_unlike_sites_e": {"Ta1": -0.03, "Ta2": 0.19, "Ta3": 0.16}, "mean_basin_volumes_Å3": {"Ta": 17.2, "Mn": 14.8}}, "structure": {"cell": {"a": 10.3, "b": 3.18, "c": 6.495, "beta": 108.78}, "sites": [["Ta", "2a", 0, 0, 0], ["Ta", "4i", 0.3382, 0, 0.1818], ["Ta", "4i", 0.3434, 0, 0.6588], ["Mn", "2c", 0, 0, 0.5]], "relaxed_in": "r²SCAN", "starting_structure": "a calculated one from the Alexandria database"}, "ground_state": {"method": "r²SCAN", "program": "our DFT code", "energy_above_hull_meV_per_atom": 69, "magnetic_order": "none"}, "notes_on_the_results": {"notes": ["The remaining notes are on the crystal's structure and ground state.", "Another structure of this formula, one from Alexandria in space group P4/mmm, lies 16 meV per atom below the crystal."]}, "run_times": {"this_property": ["Our DFT code, r²SCAN single point with Bader charges (6 atoms, 972 k-points): 93 s on 4 vCPUs (Intel Xeon)."]}}